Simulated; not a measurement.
{"formula": "NdMg12", "space_group": "I4/mmm", "property": "phonon-limited electrical resistivity", "method": {"name": "Harmonic phonons and their coupling to the electrons by linear response in r²SCAN, without spin–orbit coupling, and then the Boltzmann equation, whose result our own script scales to the converged plasma energy", "program": "our DFT code", "known_error": "In our tests it gave 0.35 to 1.6 times the measured resistivities of 37 compounds, and typically 0.85 times, but no crystal in those tests has 4f moments."}, "notes": ["The mesh of phonons stands for a supercell 12 Å wide. The electrons' smearing of 0.4 eV, with which the phonons were calculated, can hide a weak charge-density wave. For the sums over the Fermi surface, the phonons and their coupling were interpolated onto a much denser mesh.", "The resistivity that is given without an axis is the inverse of the conductivity's mean over directions, the mean free path is a mean too, and the plasma energy a root mean square.", "The 4f moments of Nd, which would scatter the carriers too, are left out.", "In our tests on 20 superconductors, λ in r²SCAN was typically 1.5 times the value inferred from experiment.", "The remaining notes are on the crystal's structure and ground state.", "Nd is calculated as trivalent, with its 4f electrons held in the core, so their moment and levels are left out. Its PAW file is pslibrary's, regenerated with an added f projector that was set by agreement with VASP."], "caution": "Some of these results are doubtful; see the notes after them.", "values": {"resistivity_300K_microohm_cm": 13, "resistivity_by_axis_300K_microohm_cm": {"a": 19, "c": 7.8}, "resistivity_rise_300K_percent_per_K": 0.37, "resistivity_77K_microohm_cm": 1.9, "resistivity_of_8nm_wire_along_best_of_three_axes_300K_microohm_cm": 17, "current_weighted_mean_free_path_300K_nm": 17, "drude_lifetime_300K_fs": 21, "electronic_thermal_conductivity_by_wiedemann_franz_300K_W_per_m_K": 58, "plasma_energy_eV": 4.3, "plasma_energy_by_axis_eV": {"a": 3.6, "c": 5.5}, "root_mean_square_fermi_speed_1e6_m_per_s": 0.71, "states_of_both_spins_at_fermi_level_per_eV_per_atom": 0.34, "electron_phonon_coupling_lambda": 0.21, "transport_electron_phonon_coupling": 0.21, "phonon_energy_below_which_half_of_the_transport_coupling_lies_meV": 16, "phonon_energy_below_which_half_of_the_resistivity_at_77K_lies_meV": 13}, "structure": {"cell": {"a": 10.266, "c": 5.89}, "sites": [["Nd", "2a", 0, 0, 0], ["Mg", "8f", 0.25, 0.25, 0.25], ["Mg", "8i", 0.3518, 0, 0], ["Mg", "8j", 0.2873, 0.5, 0]], "relaxed_in": "r²SCAN", "starting_structure": "a measured one from the Crystallography Open Database"}, "ground_state": {"method": "r²SCAN", "program": "our DFT code", "energy_above_hull_meV_per_atom": 0, "magnetic_order_without_4f_moments": "none"}, "notes_on_the_results": {"notes": ["The density of states is averaged over much less than 0.1 eV, and a mean over that range differs from it.", "In μΩ cm, the resistivity is 1207 times the transport coupling, λ_tr, over the square of the plasma energy in eV, times 0.95 for how fully 300 K excites the phonons, and times 1.00 for the rest: the current favours the states that scatter least, and the bands change within kT of the Fermi level. The rise with temperature and the value at 77 K are by Ziman's formula, which at 77 K lay 10 to 80% above the full Boltzmann equation in our tests.", "The wire is a square one along c, the best of three directions at right angles, whose walls scatter every electron diffusely. Wires in other directions may differ: in our two tests on cubic metals, they gave up to 7% more in NiAl, and about twice as much in ReO₃.", "The mean free path isn't scaled to the converged plasma energy, and its convergence with the mesh for the Fermi surface wasn't checked. With an eighth of the points on the mesh for the Fermi surface, the resistivity comes out 1% higher, and the wire's differs by 1%. The full mesh's density of states is within 3% of the converged one. The phonons' own mesh wasn't refined."]}, "run_times": {"this_property": ["Our DFT code, r²SCAN single point, 2 runs (13 atoms): 8 s (32 k-points) and 35 s (320 k-points) on 4 vCPUs.", "Our DFT code, r²SCAN relaxation (13 atoms, 160 k-points, 2 steps): 4 s on 16 vCPUs (AMD EPYC).", "Our DFT code, r²SCAN DFPT electron–phonon coupling with its ground state, Boltzmann resistivity and Eliashberg equations (13 atoms, 6×6×6 k-mesh, 2×2×2 q-mesh, 14×14×14 fine k- and q-mesh): 20 min on 60 vCPUs (Intel Xeon).", "Together these used 20 vCPU-hours."]}}